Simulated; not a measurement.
{"formula": "Tm3Mn3Ga2Si", "space_group": "P-62m", "property": "Bader charges", "method": {"name": "r²SCAN, with Bader's analysis of the density", "program": "our DFT code", "known_error": "In our tests on ten compounds of lanthanides with 4f in the core, our DFT code's charge on the lanthanide was 0.03 to 0.08 e higher than VASP's, and no other element's differed by more."}, "notes": ["Sites are numbered by element in the order of the structure's list, and are given only where an element's atoms differ by 0.05 e or more.", "A range is over the atoms of one site, which the magnetic order or its distortion makes unlike.", "A Bader charge is not an oxidation state: in a salt it's usually smaller, and in an alloy it also counts how the atoms share the space.", "Our own script averages the atoms' charges, and gives any maximum of the density on a bond between two like atoms of a non-metal or metalloid to those atoms.", "Electrons between the atoms, as in an electride, count as an atom's unless the density has a maximum there.", "The remaining notes are on the crystal's structure and ground state.", "Tm is calculated as trivalent, with its 4f electrons held in the core, so their moment and levels are left out. Its PAW file is pslibrary's, regenerated with an added f projector that was set by agreement with VASP.", "r²SCAN can give a metal moments that are too large, or that the real one lacks, and can choose the wrong order.", "r²SCAN's large moments on Mn made several metals' volumes over 5% too large in our tests."], "caution": "The crystal's structure or ground state is in some doubt; see the notes after the results.", "structure": {"cell": {"a": 6.989, "c": 4.079}, "sites": [["Tm", "3f", 0.4168, 0, 0], ["Mn", "3g", 0.7687, 0, 0.5], ["Ga", "2d", "1/3", "2/3", 0.5], ["Si", "1a", 0, 0, 0]], "relaxed_in": "r²SCAN", "starting_structure": "a calculated one from the Materials Project"}, "values": {"mean_charges_e": {"Tm": 1.48, "Mn": 0.09, "Ga": -1.6, "Si": -1.52}, "charges_of_unlike_sites_e": {"Mn": {"from": 0.07, "to": 0.12}}, "mean_basin_volumes_Å3": {"Tm": 16.3, "Mn": 16.8, "Ga": 25.1, "Si": 23.0}}, "ground_state": {"method": "r²SCAN", "program": "our DFT code", "energy_above_hull_meV_per_atom": 8, "magnetic_order_without_4f_moments": "antiferromagnetic"}, "notes_on_the_results": {"notes": ["The remaining notes are on the crystal's structure and ground state.", "A non-collinear magnetic order, of which none was calculated, is likely to be lower.", "In its magnetic order, a distortion strains the crystal by up to 0.5% and shifts atoms by up to 0.03 Å, which is averaged out in the structure that is given."]}, "run_times": {"this_property": ["Our DFT code, r²SCAN single point with Bader charges (18 atoms, 312 k-points, spin-polarised): 2.4 min on 16 vCPUs (AMD EPYC)."]}}